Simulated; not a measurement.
{"formula": "Pd5Pt6Ga", "space_group": "Immm", "property": "orbital make-up of the electronic states", "method": {"name": "r²SCAN, with Löwdin's projections of the states", "program": "our DFT code", "known_error": "In our tests on 61 crystals, our DFT code and VASP agreed within 0.05 eV on a centre and 1 point on a share nine times in ten, but another choice of orbitals often changes a share by 10 to 60% of itself, and typically moves a centre by 0.1 eV, or by 0.3 for an early metal's d and 0.7 for a metal's p."}, "notes": ["Our DFT code projects the states on free atoms' orbitals, made orthogonal by Löwdin's method, and our own script averages over energy, so counts and shares are approximate.", "A shell's centre is the mean energy of the middle 80% of its filled states, over all its element's atoms, and its marks are the means around their 10% and 90% points. Its count includes its share of the bonds, so a formally empty shell has one too.", "Energies are from the Fermi level, and states are counted down to −12 eV, or −17 for Ga 4s and Ga 4p. A shell may have gaps between its marks, so its centre is a mean and needn't be a level. Weight in a distant band can pull a mark far out, and the centre too.", "Densities of states are of both spins, and are converged to about 5%, except beside narrow peaks and in dips. Those at the Fermi level are averaged over about 0.1 eV, so beside a steep edge they take in its tail.", "The rest of the states lies in shells that aren't named, such as most elements' outer s, or in no orbital, as between the atoms. Most metals' empty p shells aren't projected on, so their neighbours' counts and shares take in part of that weight.", "These states are calculated without spin–orbit coupling, which would split Pt 5d."], "values": {"filled_shells": {"Pd 4d": {"electrons_per_atom": 9.2, "centre_eV": -2.82, "lower_mark_eV": -5.3, "upper_mark_eV": -0.6}, "Pt 5d": {"electrons_per_atom": 9.0, "centre_eV": -3.15, "lower_mark_eV": -5.5, "upper_mark_eV": -0.6}, "Ga 4s": {"electrons_per_atom": 1.1, "centre_eV": -7.57, "lower_mark_eV": -9.4, "upper_mark_eV": -2.3}, "Ga 4p": {"electrons_per_atom": 2.1, "centre_eV": -4.64, "lower_mark_eV": -7.0, "upper_mark_eV": -1.5}}, "states_at_the_fermi_level_per_eV_per_atom": 1.23, "mean_states_per_eV_per_atom_in_ranges_from_the_fermi_level": {"−1.5 to 0 eV": 1.38, "−0.3 to 0 eV": 1.5, "0 to 0.3 eV": 0.95, "0 to 1.5 eV": 0.47}, "shares_at_the_fermi_level_percent": {"Pt 5d": 53, "Pd 4d": 40, "Ga 4p": 1, "the rest": 5}, "states_at_the_fermi_level_per_eV_per_atom_of_its_element": {"Pd 4d": 1.19, "Pt 5d": 1.31, "Ga 4s": 0.064, "Ga 4p": 0.14}}, "structure": {"cell": {"a": 3.892, "b": 7.851, "c": 11.764}, "sites": [["Pd", "2a", 0, 0, 0], ["Pd", "4i", 0, 0, 0.3353], ["Pd", "4j", 0.5, 0, 0.165], ["Pt", "4h", 0, 0.2438, 0.5], ["Pt", "8l", 0, 0.2526, 0.1656], ["Ga", "2d", 0.5, 0, 0.5]], "relaxed_in": "r²SCAN", "starting_structure": "a calculated one from the Alexandria database"}, "ground_state": {"method": "r²SCAN", "program": "our DFT code", "energy_above_hull_meV_per_atom": 11, "magnetic_order": "none"}, "notes_on_the_results": {"notes": ["Within 1.5 eV of the Fermi level the density of states, per eV and atom and averaged over about 0.1 eV, is highest (1.54) at −0.15 eV. Within 1.5 eV of the Fermi level it is lowest (0.23) at the upper end of that range."]}, "run_times": {"this_property": ["Our DFT code, r²SCAN single point with density of states (12 atoms, 10×10×10 k-mesh, 19×19×19 k-mesh for the density of states): 73 s on 16 vCPUs (AMD EPYC)."]}}